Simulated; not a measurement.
{"formula": "Ba8PtAg2Au", "space_group": "P2/m", "property": "plasma frequency and Fermi velocity", "method": {"name": "r²SCAN", "program": "The DFT code and BoltzTraP2 26.3.1", "known_error": "In our tests on 28 metals, its plasma frequencies missed the measured ones by 13% in the median and were mostly too high, most of all in the magnets Fe and FeSn, at 1.7 and 2.6 times the measured."}, "notes": ["BoltzTraP2 interpolated the bands from 5530 irreducible k-points. The sums over the Fermi surface are at 300 K, without spin–orbit coupling. The plasma frequency is Drude's, unscreened. All electrons are taken to have one mean free path λ, which isn't calculated. Correlations that make electrons heavier are left out."], "structure": {"cell": {"a": 7.713, "b": 9.65, "c": 7.922, "beta": 90.04}, "sites": [["Ba", "2m", 0.262, 0, 0.6933], ["Ba", "2n", 0.2725, 0.5, 0.6825], ["Ba", "4o", 0.2156, 0.2397, 0.1724], ["Pt", "1a", 0, 0, 0], ["Ag", "2l", 0.5, 0.2456, 0.5], ["Au", "1b", 0, 0.5, 0]], "relaxed_in": "r²SCAN", "starting_structure": "a calculated one from the Alexandria database"}, "values": {"plasma_frequency_eV": 2.02, "rms_fermi_velocity_1e5_m_per_s": 2.98, "resistivity_times_mean_free_path_1e-16_ohm_m2": 39.5, "lowest_plasma_frequency_eV": 1.73, "highest_plasma_frequency_eV": 2.26, "resistivity_times_mean_free_path_along_best_axis_1e-16_ohm_m2": 31.8, "resistivity_times_mean_free_path_along_worst_axis_1e-16_ohm_m2": 55.3}, "ground_state": {"method": "r²SCAN", "program": "dft", "energy_above_hull_meV_per_atom": 32, "magnetic_order": "none"}, "notes_on_the_results": {"notes": ["The plasma frequency is 2.26 eV at 5° from [10−1], 2.04 at 4° from [101] and 1.73 along b, with a root mean square of 2.02. On their own k-mesh, these sums have 0.87 states per eV and atom at the Fermi level.", "The resistivity times λ is 31.8 × 10⁻¹⁶ Ω m² at 4° from [10−1], 37.8 at 3° from [101] and 55.3 along b, with a harmonic mean of 39.5."]}, "run_times": {"this_property": ["r²SCAN single point with band energies, 15 runs (12 atoms, 72 k-points): from 15 s (bands at 40 k-points) to 2.1 min (bands at 1,382 k-points) on 16 vCPUs (AMD EPYC), summing to 17 min.", "BoltzTraP2, band interpolation and Boltzmann transport, 5 runs (12 atoms): from 2 s (7 bands, 40 irreducible k-points) to 21 s (8 bands, 2,030 irreducible k-points) on 4 vCPUs (AMD EPYC), summing to 34 s.", "BoltzTraP2, band interpolation and Boltzmann transport (12 atoms, 8 bands, 5,530 irreducible k-points): 1.9 min on 32 vCPUs (AMD EPYC).", "Together these used 5.5 vCPU-hours."]}}